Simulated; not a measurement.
{"formula": "YPt2Zn2", "space_group": "P2_1/m", "property": "relaxed structure and formation energy", "method": {"name": "r²SCAN", "program": "our DFT code", "known_error": "On alloys and other crystals with few anions or none in our tests, it missed measured formation enthalpies by 0.05 eV per atom and volumes by 1.5% on average. Its competing phases and elements may have used any of our builds. Put on one zero, their energies agreed within 0.13 meV per atom in nine of ten, but about one magnetic run in fifty ended in another state."}, "notes": ["The values with spin–orbit coupling rest on a further run, with no atom moved. All the others leave it out. In our tests on six compounds, our DFT code and VASP differed by 0.01 eV per atom on average in the coupling's effect on the formation energy.", "The hull is built from a list of measured and predicted phases of these elements, in the same method. Most of those were relaxed by a learned potential and then loosely by DFT, which in a few left the potential's cell as it was.", "In our tests the cohesive energies of 22 transition metals missed by 0.4 eV per atom on average, and a compound carries its elements' errors in proportion.", "The states at the Fermi level are averaged over about 0.1 eV.", "A label such as Pt1 counts that element's sites, in the structure's order.", "The formation energy is relative to hcp Y (ferromagnetic in r²SCAN, unlike the real metal; the moments lower that metal by about 40 meV per Y atom), fcc Pt and hcp Zn."], "caution": "Some of these results are doubtful; see the notes after them.", "values": {"formation_energy_eV_per_atom": -0.848, "energy_above_hull_meV_per_atom": 60, "cohesive_energy_eV_per_atom": 4.53, "band_gap_eV": 0.0, "states_at_fermi_level_per_eV_per_atom": 0.39, "unenhanced_sommerfeld_coefficient_mJ_per_K2_per_mol_of_atoms": 0.92, "density_g_per_cm3": 11.0, "volume_Å3_per_atom": 18.42, "magnetic_order": "none", "formation_energy_with_spin_orbit_eV_per_atom": -0.821, "band_gap_with_spin_orbit_eV": 0.0, "states_at_fermi_level_with_spin_orbit_per_eV_per_atom": 0.39, "dimensions_of_bonding": 3, "is_polar": false, "nearest_neighbours_Å": {"Pt–Zn": 2.52, "Y–Pt": 2.91}, "neighbours": {"Y": "7 Pt at 2.91 to 3.03 Å and 8 Zn at 3.09 to 3.66 Å", "Pt1": "5 Zn at 2.52 to 2.60 Å, 2 Pt at 2.90 Å and 3 Y (2 at 2.99 and 1 at 3.03 Å)", "Pt2": "4 Zn (2 at 2.58, 1 at 2.66 and 1 at 3.25 Å), 2 Pt at 2.86 Å and 4 Y (1 at 2.91 and 3 at 3.00 Å)", "Zn1": "5 Pt (4 at 2.54 to 2.66 and 1 at 3.25 Å), 1 Zn at 2.77 Å and 3 Y (1 at 3.09 and 2 at 3.12 Å)", "Zn2": "4 Pt (1 at 2.52, 1 at 2.57 and 2 at 2.60 Å), 3 Zn (2 at 2.67 and 1 at 2.77 Å) and 3 Y (1 at 3.20 and 2 at 3.58 Å)"}, "lowest_mixture_of_other_formulas": [{"formula": "Y2Pt4Zn3", "space_group": "Cmce", "share_of_atoms": 0.6, "formation_energy_eV_per_atom": -0.977, "structure_is_from": "OQMD"}, {"formula": "YPt2Zn3", "space_group": "P6/mmm", "share_of_atoms": 0.4, "formation_energy_eV_per_atom": -0.805, "structure_is_from": "OQMD"}], "energy_above_that_mixture_meV_per_atom": 60}, "structure": {"cell": {"a": 5.036, "b": 4.467, "c": 8.36, "beta": 101.72}, "sites": [["Y", "2e", 0.1135, 0.25, 0.2919], ["Pt", "2e", 0.1202, 0.25, 0.93], ["Pt", "2e", 0.6675, 0.25, 0.4805], ["Zn", "2e", 0.2999, 0.25, 0.6676], ["Zn", "2e", 0.6313, 0.25, 0.9761]], "relaxed_in": "r²SCAN", "before_relaxation": {"source": "a calculated one from the Alexandria database", "space_group": "P2_1/m", "cell": {"a": 4.836, "b": 4.611, "c": 8.347, "beta": 100.11}, "sites": [["Y", "2e", 0.2021, 0.25, 0.2711], ["Pt", "2e", 0.1167, 0.25, 0.9063], ["Pt", "2e", 0.7899, 0.25, 0.5059], ["Zn", "2e", 0.3306, 0.25, 0.6477], ["Zn", "2e", 0.6448, 0.25, 0.9989]]}}, "notes_on_the_results": {"notes": ["DFT reaches this structure both by itself and after a learned potential has taken the relaxation's first steps. No distortion of lower symmetry was looked for, except any that an order of spins or orbitals brings, so the crystal may be unstable against one.", "The crystal's relaxation moved far from the starting structure.", "Another structure of this formula, one from OQMD in space group I4/mmm, lies 41 meV per atom below the crystal. That structure has a formation energy of −0.889 eV per atom and 18.1 Å³ per atom, and is listed with 5 atoms in its primitive cell. On its own mesh of k-points, that structure's gap is zero in r²SCAN.", "No lower state came from starting with parallel spins."]}, "run_times": {"relaxation_and_ground_state": ["The learned potential PET-MAD, first guess at the structure, which DFT may not use (10 atoms): 13 s on 4 vCPUs (Intel Xeon).", "Our DFT code, r²SCAN single point, 3 runs (10 atoms): from 16 s (196 k-points, light settings) to 23 s (60 k-points, spin-polarised) on 4 vCPUs (Intel Xeon), summing to 61 s.", "Our DFT code, r²SCAN single point, 3 runs (10 atoms): from 7 s (196 k-points, spin-polarised, light settings) to 14 s (480 k-points) on 16 vCPUs (Intel Xeon), summing to 30 s.", "Our DFT code, r²SCAN relaxation, 4 runs (10 atoms): from 7 s (90 k-points, 4 steps) to 29 s (224 k-points, 14 steps) on 16 vCPUs (Intel Xeon), summing to 90 s.", "Our DFT code, r²SCAN single point with band energies (10 atoms, 240 k-points, bands at 354 k-points): 11 s on 16 vCPUs (Intel Xeon).", "Our DFT code, r²SCAN single point with density of states (10 atoms, 120 k-points, 960-point k-mesh for the density of states): 14 s on 16 vCPUs (Intel Xeon).", "Our DFT code, r²SCAN+SOC single point with density of states (10 atoms, 120 k-points, 960-point k-mesh for the density of states): 35 s on 16 vCPUs (Intel Xeon).", "Together these used 53 vCPU-minutes."]}}